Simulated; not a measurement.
{"formula": "Hf2GeP", "space_group": "P6_3/mmc", "property": "orbital make-up of the electronic states", "method": {"name": "r²SCAN, with Löwdin's projections of the states", "program": "our DFT code", "known_error": "In our tests on 61 crystals, our DFT code and VASP agreed within 0.05 eV on a centre and 1 point on a share nine times in ten, but another choice of orbitals often changes a share by 10 to 60% of itself, and typically moves a centre by 0.1 eV, or by 0.3 for an early metal's d and 0.7 for a metal's p."}, "notes": ["Our DFT code projects the states on free atoms' orbitals, made orthogonal by Löwdin's method, and our own script averages over energy, so counts and shares are approximate.", "A shell's centre is the mean energy of the middle 80% of its filled states, over all its element's atoms, and its marks are the means around their 10% and 90% points. Its count includes its share of the bonds, so a formally empty shell has one too.", "Energies are from the Fermi level, and states are counted down to −17 eV. A shell may have gaps between its marks, so its centre is a mean and needn't be a level. Weight in a distant band can pull a mark far out, and the centre too.", "Densities of states are of both spins, and are converged to about 5%, except beside narrow peaks and in dips. Those at the Fermi level are averaged over about 0.1 eV, so beside a steep edge they take in its tail.", "The rest of the states lies in shells that aren't named, such as most elements' outer s, or in no orbital, as between the atoms. Most metals' empty p shells aren't projected on, so their neighbours' counts and shares take in part of that weight.", "These states are calculated without spin–orbit coupling, which would split Hf 5d."], "values": {"filled_shells": {"Hf 5d": {"electrons_per_atom": 3.0, "centre_eV": -2.98, "lower_mark_eV": null, "upper_mark_eV": -0.5}, "Ge 4s": {"electrons_per_atom": 1.3, "centre_eV": -8.61, "lower_mark_eV": -9.4, "upper_mark_eV": -6.2}, "Ge 4p": {"electrons_per_atom": 3.1, "centre_eV": -2.32, "lower_mark_eV": -4.9, "upper_mark_eV": -0.7}, "P 3p": {"electrons_per_atom": 3.8, "centre_eV": -4.21, "lower_mark_eV": -5.7, "upper_mark_eV": -2.6}}, "states_at_the_fermi_level_per_eV_per_atom": 0.54, "mean_states_per_eV_per_atom_in_ranges_from_the_fermi_level": {"−1.5 to 0 eV": 0.43, "−0.3 to 0 eV": 0.62, "0 to 0.3 eV": 0.44, "0 to 1.5 eV": 0.32}, "shares_at_the_fermi_level_percent": {"Hf 5d": 73, "Ge 4p": 16, "P 3p": 5, "Ge 4s": 1, "the rest": 6}, "states_at_the_fermi_level_per_eV_per_atom_of_its_element": {"Hf 5d": 0.79, "Ge 4s": 0.011, "Ge 4p": 0.34, "P 3p": 0.12}}, "structure": {"cell": {"a": 3.736, "c": 12.608}, "sites": [["Hf", "4f", "1/3", "2/3", 0.6161], ["Ge", "2c", "1/3", "2/3", 0.25], ["P", "2a", 0, 0, 0]], "relaxed_in": "r²SCAN", "starting_structure": "a calculated one, made by putting other elements into a structure from the Materials Project or the Crystallography Open Database and relaxing it with the learned potential PET-OMat"}, "ground_state": {"method": "r²SCAN", "program": "our DFT code", "energy_above_hull_meV_per_atom": 22, "magnetic_order": "none"}, "notes_on_the_results": {"notes": ["Part of Hf 5d lies far down, among the s bands, which pull its lower mark down to −8.2 eV, so that isn't given as a value.", "Within 1.5 eV of the Fermi level the density of states, per eV and atom and averaged over about 0.1 eV, is highest (0.65) at −0.15 eV. It stays above half of that from −0.47 to +0.33 eV. Within 1.5 eV of the Fermi level it is lowest (0.22) at +0.90 eV."]}, "run_times": {"this_property": ["Our DFT code, r²SCAN single point with density of states (8 atoms, 363 k-points, 2,400-point k-mesh for the density of states): 43 s on 4 vCPUs (AMD EPYC)."]}}